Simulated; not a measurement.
{"step": "a step that breaks Ga136–O153, Ga137–F267 and O154–H268 and forms Ga136–F267, Ga137–O151 and O153–H268, which the search gave in place of Ga–O + HF → Ga–F + H–O", "site": "one of the stack's own Ga–O bonds", "place": "0.0 Å into the GaN from interface 1, the Ga face, (0001), of GaN under SiO₂", "stack": "SiO₂ on the polar faces of GaN", "model": "The clean cell has 266 atoms and is 11.5 × 11.5 Å in the plane. It repeats 12 Å of GaN and 13 Å of amorphous SiO₂, with no vacuum. In the plane the GaN has r²SCAN's lattice constant (a = 3.184 Å). The film is one small, fully bonded network of about 2.3 g/cm³, which stands in for the glass. Interface 1 has 12 Ga–O bonds to the film. Interface 2 has seven N–Si and four N–Ga bonds to the film, with four Ga atoms in the film beside it. Both faces' bonding was chosen by counting electrons, to fill every bond and to offset the crystal's polarisation. The cell has one threefold Ga atom and three threefold O atoms. The cell is one of 48 networks that were annealed by switching bonds under a model of springs, with six H atoms on chosen sorts of site. The learned potential PET-MAD relaxed the lowest, and r²SCAN chose among eight for a low energy, a clean gap, a small field in the channel and a usual density. The cell was aged until 47 anneals and pushes with PET-MAD proposed nothing that r²SCAN put 0.01 eV lower. r²SCAN then relaxed its atoms and its period. A real interface has many local structures, and this is only one.", "method": "Plane-wave PAW DFT in our DFT code, with waves that fade out about a cutoff of 510 eV and end at 561, the one k-point (¼, ¼, ¼) and 0.01 eV of Gaussian smearing. A model of springs sketched routes for this step, with its possible partners and the sides from which they meet. PET-MAD and another learned potential followed those, and proposed 2 routes. The meta-GGA r²SCAN took a single point at each one's top, and relaxed the ends of each, with all atoms free in a fixed lattice. It ran a climbing-image nudged elastic band of five inner images on 1 of them. The screened hybrid HSE06 then relaxed that route's ends and band again. The values in the double range-separated hybrid HISS are single points on HSE06's structures. The values in r²SCAN+rVV10 and the GGA RPBE are single points on r²SCAN's structures. The periodic images of each stage's fitted dipole are removed by this study's own model of layered dielectrics. Every functional's start, top and end were solved with a search for lower electronic states. This is one step at one site of one model, and another mechanism can be lower. The energies have no vibrations, tunnelling or temperature.", "known_errors": "Against 10 measured activation energies of H₂'s reaction with dangling bonds and of the H's loss, with zero-point terms, HSE06 was 0.35 eV off on average (16% of their size). That missed our marks, but beat predicting no change between like cases. The others' mean misses were: HISS 0.36 eV (17%), r²SCAN 0.39 eV (18%). At the Si and Ge of a channel, its barriers counted from H₂ in the gas were on average 0.33 eV too low (21%), and its energies to free an H atom 0.48 eV too high (18%). Some of the measured barriers count from H₂ dissolved in the oxide, which could move that first error by 0.1 eV (6%) either way. Those are all in Si, SiGe, SiC or SiO₂, and no other material's, passivant's or step's energy was checked. In 162 cases drawn at random, a wider search from another seed found a top over 0.1 eV lower in r²SCAN for 11, by up to 1.05 eV (65% of its barrier). In 124 cases, VASP's r²SCAN barrier on the same structures differed by 0.01 eV on average (0.9%).", "notes": ["The path was begun for the named step, so a more direct one between these ends can be much lower.", "In HSE06 and r²SCAN the step between the relaxed ends differs from its name, as O154–H268 also breaks and F267–H268 is parted at both ends.", "In r²SCAN an atom over 5 Å away moves by over 0.4 Å between the ends, so the energies may include a change in the stack itself."], "conventions": "The reaction energy is the end's less the start's. Each is this route's own local minimum, with the reactants or the products side by side, and their lowest form can lie well under it. Atoms keep their numbers in the clean stack, but for added ones and the site's own H, which follow those, and z runs across the layers. Each near atom is given in one periodic image, so a bond may cross the cell's edge. An IAO charge is an atom's charge in our DFT code's intrinsic atomic orbitals.", "bonds_in_HSE06": {"broken": ["Ga136–O153", "Ga137–F267", "O154–H268"], "formed": ["Ga136–F267", "Ga137–O151", "O153–H268"]}, "barrier_eV": {"HSE06": 0.48, "HISS": 0.56, "r²SCAN": 0.47, "r²SCAN+rVV10": 0.46, "RPBE": 0.28}, "reverse_barrier_eV": {"HSE06": 1.13, "HISS": 1.26, "r²SCAN": 1.13, "r²SCAN+rVV10": 1.11, "RPBE": 1.03}, "reaction_energy_eV": {"HSE06": -0.65, "HISS": -0.69, "r²SCAN": -0.66, "r²SCAN+rVV10": -0.65, "RPBE": -0.76}, "eV over the neutral site alone and HF in the gas": {"start": {"HSE06": -0.88, "HISS": -1.02, "r²SCAN": -1.11, "r²SCAN+rVV10": -1.27, "RPBE": -0.37}, "top": {"HSE06": -0.4, "HISS": -0.45, "r²SCAN": -0.64, "r²SCAN+rVV10": -0.81, "RPBE": -0.1}, "end": {"HSE06": -1.52, "HISS": -1.71, "r²SCAN": -1.76, "r²SCAN+rVV10": -1.93, "RPBE": -1.13}}, "agreement_of_the_functionals": {"spread_of_the_barrier": "0.28 eV, or 58% of HSE06's barrier", "all_give_the_reaction_energy_one_sign": true}, "paths": {"HSE06": {"distance_along_it_angstrom": [0.0, 1.04, 2.08, 3.1, 4.32, 5.27, 6.4], "uncorrected_energy_eV": [0.0, 0.25, 0.48, 0.45, -0.24, -0.55, -0.65], "lengths_angstrom": {"Ga136–O153": [2.09, 2.27, 2.59, 2.95, 2.94, 3.21, 3.15], "Ga136–F267": [3.02, 2.86, 2.58, 2.23, 1.9, 1.81, 1.77], "Ga137–O151": [2.49, 2.19, 2.13, 2.1, 2.1, 2.07, 2.05], "Ga137–F267": [1.85, 2.02, 2.74, 3.11, 3.25, 3.52, 3.68], "O153–H268": [2.94, 2.84, 2.57, 2.25, 1.09, 0.98, 0.98], "O154–H268": [1.02, 1.15, 1.61, 1.95, 2.73, 2.64, 2.07], "F267–H268": [1.48, 1.23, 0.97, 0.96, 1.3, 1.7, 2.94]}}, "r²SCAN": {"distance_along_it_angstrom": [0.0, 0.99, 2.09, 3.11, 4.2, 5.17, 6.19], "uncorrected_energy_eV": [0.0, 0.18, 0.47, 0.44, -0.2, -0.55, -0.66], "lengths_angstrom": {"Ga136–O153": [2.1, 2.23, 2.55, 2.94, 2.94, 3.21, 3.14], "Ga136–F267": [2.96, 2.79, 2.46, 2.2, 1.92, 1.8, 1.78], "Ga137–O151": [2.43, 2.18, 2.12, 2.09, 2.09, 2.06, 2.05], "Ga137–F267": [1.86, 2.0, 2.78, 3.13, 3.24, 3.53, 3.73], "O153–H268": [2.87, 2.78, 2.5, 2.16, 1.12, 0.98, 0.98], "O154–H268": [1.02, 1.1, 1.6, 1.99, 2.69, 2.49, 2.05], "F267–H268": [1.49, 1.3, 0.99, 0.96, 1.27, 1.84, 2.96]}}}, "hydrogen's_vibrations_in_r²SCAN": {"moving_atoms_with_all_others_held": ["H268"], "harmonic_modes_per_cm": {"start": [851, 1413, 2655], "top": [858, 1085, 2664], "end": [469, 1068, 3379]}, "note": "The top's unstable mode needs atoms that are held here, so it isn't among these, and the top's zero-point term keeps a mode too many.", "zero_point_energy_to_add_eV": {"barrier": {"H": -0.019, "D": -0.014}, "reverse_barrier": {"H": -0.019, "D": -0.014}, "reaction_energy": {"H": 0.0, "D": 0.0}}}, "rates": {"about": "Estimates as (kT/h) exp(−barrier/kT), with any zero-point term above, and with no entropy or tunnelling. They are for atoms that already lie as at that end, so the supply of a reactant isn't in them. A barrier under 0.15 eV has none, nor has a path with no top between its ends, or an end that is held or that lies over a dip. The isotope ratio is from the harmonic partition functions of the modes above. An error of 0.1 eV is a factor of 18 at 125 °C, and of 6 at 400 °C.", "forward at 125 °C": {"log10_per_second": {"HSE06": 7.1, "HISS": 6.1, "r²SCAN": 7.2, "r²SCAN+rVV10": 7.3, "RPBE": 9.6}, "spread_in_decades": 3.5, "rate_over_that_with_D_for_every_moving_H": 1.2}, "forward at 400 °C": {"log10_per_second": {"HSE06": 9.7, "HISS": 9.1, "r²SCAN": 9.8, "r²SCAN+rVV10": 9.8, "RPBE": 11.2}, "spread_in_decades": 2.1, "rate_over_that_with_D_for_every_moving_H": 1.1}, "reverse at 125 °C": {"log10_per_second": {"HSE06": -1.1, "HISS": -2.8, "r²SCAN": -1.1, "r²SCAN+rVV10": -0.9, "RPBE": 0.1}, "spread_in_decades": 2.9, "rate_over_that_with_D_for_every_moving_H": 1.3}, "reverse at 400 °C": {"log10_per_second": {"HSE06": 4.8, "HISS": 3.9, "r²SCAN": 4.8, "r²SCAN+rVV10": 5.0, "RPBE": 5.6}, "spread_in_decades": 1.7, "rate_over_that_with_D_for_every_moving_H": 1.2}}, "electrons_in_HSE06": {"gap of GaN, eV": 3.21, "start": {"iao_charges": {"F267": -0.51, "H268": 0.41, "Ga136": 0.96, "O153": -0.82}}, "top": {"iao_charges": {"F267": -0.45, "H268": 0.46, "Ga136": 0.97, "O153": -0.85}}, "end": {"iao_charges": {"F267": -0.55, "H268": 0.43, "Ga136": 1.0, "O153": -0.74}}}, "ends_in_HSE06": {"start": [{"atom": "F267", "bonds_angstrom": {"Ga137": 1.849}}, {"atom": "H268", "bonds_angstrom": {"O154": 1.017}}, {"atom": "Ga136", "bonds_angstrom": {"N129": 1.911, "N121": 1.934, "N122": 1.975, "O153": 2.094}, "bond_angles_degrees": [79.0, 99.5, 107.0, 110.2, 113.7, 143.1]}, {"atom": "O153", "bonds_angstrom": {"Si185": 1.673, "Ga150": 2.054, "Ga136": 2.094}, "bond_angles_degrees": [87.5, 106.7, 121.8]}], "end": [{"atom": "F267", "bonds_angstrom": {"Ga136": 1.774}}, {"atom": "H268", "bonds_angstrom": {"O153": 0.976}}, {"atom": "Ga136", "bonds_angstrom": {"F267": 1.774, "N122": 1.935, "N129": 1.941, "N121": 1.962}, "bond_angles_degrees": [101.8, 107.0, 109.7, 110.1, 112.8, 115.3]}, {"atom": "O153", "bonds_angstrom": {"H268": 0.976, "Si185": 1.716, "Ga150": 1.983}, "bond_angles_degrees": [117.1, 120.4, 121.8]}]}, "near_atoms_in_HSE06_angstrom": {"start": {"H268": [0.51, -0.57, -0.15], "F267": [0.99, 0.8, -0.43], "O154": [0.34, -1.57, -0.19], "Si178": [1.17, -2.12, 1.2], "O153": [-2.28, 0.19, -0.72], "Ga142": [-0.31, -1.61, -2.12], "O263": [2.31, -1.01, 1.27], "N121": [0.01, 0.18, -2.77], "Ga136": [-1.39, 1.38, -2.2], "Ga137": [1.78, 0.84, -2.1], "O223": [0.16, -2.07, 2.43], "O228": [-2.64, 1.56, 1.58], "Si185": [-3.4, 0.82, 0.36], "O266": [1.82, 2.84, 1.52], "O151": [3.34, 2.09, -0.59], "O226": [-0.76, 3.36, 1.85], "N135": [-2.1, -2.18, -2.62], "H156": [0.86, 3.83, -0.52], "Ga150": [-3.34, -0.73, -2.22], "O235": [-2.29, -1.68, 3.05], "N129": [-3.09, 1.01, -3.0], "N122": [-0.93, 3.24, -2.67], "Si189": [-2.33, 3.07, 2.08], "Ga138": [0.89, 3.81, -2.05], "O243": [-4.27, -0.47, 0.83], "Ga106": [0.04, 0.21, -4.73], "O238": [-4.27, 1.88, -0.45], "Ga145": [-4.39, 2.25, -2.23], "N91": [-1.25, 1.51, -5.38], "Ga107": [-0.86, 3.28, -4.69]}, "top, those over 0.1 Å from the start": {"H268": [0.0, 0.0, 0.0], "F267": [0.08, 0.97, -0.1], "O154": [0.14, -1.59, -0.2], "Si178": [1.0, -2.09, 1.1], "O153": [-2.5, -0.08, -0.58], "Ga142": [-0.26, -1.6, -2.01], "O263": [2.15, -0.95, 1.18], "N121": [0.15, 0.22, -2.68], "Ga136": [-1.26, 1.46, -2.25], "Ga137": [1.94, 0.89, -2.12], "Si185": [-3.53, 0.7, 0.43], "O151": [3.1, 1.91, -0.65], "H156": [0.95, 3.83, -0.55], "N129": [-2.98, 1.02, -2.92], "O243": [-4.49, -0.46, 1.05], "O238": [-4.37, 1.78, -0.42]}, "end, those over 0.1 Å from the start": {"H268": [-1.99, -0.94, 0.08], "F267": [-1.11, 1.82, -0.41], "O154": [-0.15, -1.86, -0.18], "Si178": [0.83, -2.15, 1.08], "O153": [-2.71, -0.41, -0.33], "Ga142": [-0.2, -1.56, -2.0], "O263": [1.97, -0.99, 1.07], "N121": [0.21, 0.27, -2.62], "Ga136": [-1.15, 1.61, -2.17], "Ga137": [2.01, 0.92, -2.15], "O223": [0.0, -2.04, 2.44], "O228": [-2.85, 1.43, 1.72], "Si185": [-3.69, 0.63, 0.61], "O266": [1.64, 2.73, 1.44], "O151": [3.08, 1.88, -0.68], "O226": [-0.89, 3.27, 1.96], "N135": [-1.99, -2.12, -2.64], "H156": [1.04, 3.87, -0.6], "O235": [-2.48, -1.74, 3.01], "N129": [-2.88, 1.02, -2.83], "N122": [-0.78, 3.41, -2.79], "Si189": [-2.46, 2.97, 2.12], "Ga138": [1.0, 3.91, -2.12], "O243": [-4.72, -0.46, 1.21], "Ga106": [0.17, 0.27, -4.64], "O238": [-4.38, 1.59, -0.45], "Ga145": [-4.26, 2.24, -2.15], "N91": [-1.13, 1.55, -5.33], "Ga107": [-0.75, 3.37, -4.74]}}, "run_times": ["r²SCAN relaxation in our DFT code (266 atoms): 59 s on 16 vCPUs (AMD EPYC).", "r²SCAN single point with a search for lower states in our DFT code, 4 runs (266 to 268 atoms): 203 to 597 s each on 16 vCPUs (AMD EPYC, Intel Xeon, Intel Xeon 6975P-C).", "sketches of the reaction's routes from a model of springs: 5 s on 2 vCPUs (AMD EPYC).", "searches for saddles and their ends with a learned potential, and not DFT (268 atoms): 20 s on one shared H100.", "r²SCAN single point in our DFT code, 2 runs (268 atoms): 43 to 62 s each on 16 vCPUs (AMD EPYC, Intel Xeon).", "r²SCAN relaxation of a reaction's end in our DFT code, 4 runs (268 atoms): 100 to 510 s each on 16 vCPUs (AMD EPYC, Intel Xeon).", "search of the reaction's routes with the learned potential PET-MAD (268 atoms): 1,004 s on 16 vCPUs (AMD EPYC).", "r²SCAN elastic band in our DFT code (268 atoms): 784 s on 16 vCPUs (AMD EPYC).", "HSE06 relaxation in our DFT code (266 atoms): 371 s on 16 vCPUs (AMD EPYC).", "HSE06 single point with a search for lower states in our DFT code (266 atoms): 41 s on one H200.", "HSE06 relaxation of a reaction's end in our DFT code, 2 runs (268 atoms): 519 to 703 s each on 16 vCPUs (AMD EPYC 9755, Intel Xeon).", "HSE06 elastic band in our DFT code (268 atoms): 7,153 s on 32 vCPUs (Intel Xeon).", "HSE06 single point with a search for lower states in our DFT code, 3 runs (268 atoms): 39 to 40 s each on one H100.", "HISS single point with a search for lower states in our DFT code, 3 runs (268 atoms): 55 to 56 s each on one H100.", "HISS single point with a search for lower states in our DFT code (266 atoms): 93 s on one H200.", "RPBE single point with a search for lower states in our DFT code, 4 runs (266 to 268 atoms): 166 to 190 s each on 16 vCPUs (AMD EPYC, AMD EPYC 9755, Intel Xeon).", "r²SCAN+rVV10 single point with a search for lower states in our DFT code, 4 runs (266 to 268 atoms): 204 to 526 s each on 16 vCPUs (AMD EPYC, Intel Xeon, Intel Xeon 6975P-C).", "r²SCAN displacements of hydrogen in our DFT code, 3 runs (268 atoms): 133 to 526 s each on 16 vCPUs (AMD EPYC, Intel Xeon, Intel Xeon 6975P-C)."]}